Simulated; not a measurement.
{"formula": "Al2SnCl8", "space_group": "C2/c", "property": "effective masses", "method": {"name": "r²SCAN+rVV10 without spin–orbit coupling or phonons, as the bare bands' conductivity masses, averaged over each edge's carriers at 300 K", "program": "The DFT code and BoltzTraP2 26.3.1", "known_error": "We have no test on bands as narrow as its holes', whose masses depend strongly on the functional, and whose real carriers often hop as small polarons, while in our tests the electrons' masses of 12 semiconductors were 8% off HSE06's."}, "notes": ["The layers lie in the bc plane.", "A carrier's mass is the harmonic mean over directions.", "The distance to the next band is the least at one k-point, among the states within 0.1 eV of the edge.", "Spin–orbit coupling on its heavy atoms can change the masses markedly.", "Values are capped at 50 mₑ. A heavier mass is only rough, and the interpolation's noise can make it far too light.", "Coordinates of k are in the reciprocal axes of the conventional cell.", "The remaining notes are on the crystal's structure and ground state.", "The gap of a halide in r²SCAN+rVV10 is typically 25 to 35% too narrow, by our tests.", "With spin–orbit coupling a gap in r²SCAN+rVV10 is usually too narrow, so it needn't be nearer the real one than the gap without."], "values": {"electron_mass_mₑ": 2.6, "electron_masses_by_direction_mₑ": {"along b": 1.7, "along c": 1.9, "normal to the bc plane": "over 50"}, "electron_mass_within_layers_mₑ": 1.8, "electron_density_of_states_mass_mₑ": 4.6, "effective_density_of_conduction_states_at_300_K_per_cm3": 2.5e+20, "conduction_bottom_at": "zone-boundary point k = (1, 0, 0)", "distance_to_the_next_conduction_band_eV": 0.0, "hole_mass_mₑ": 4.5, "hole_masses_by_direction_mₑ": {"at 7° from c": 2.4, "at 7° from the normal to the bc plane": 5.9, "along b": 14}, "hole_mass_within_layers_mₑ": 4.1, "hole_density_of_states_mass_mₑ": 4.5, "effective_density_of_valence_states_at_300_K_per_cm3": 2.4e+20, "valence_top_at": "Γ", "distance_to_the_next_valence_band_eV": 0.09}, "structure": {"cell": {"a": 19.161, "b": 6.943, "c": 12.338, "beta": 132.13}, "sites": [["Al", "8f", 0.0977, 0.22, 0.1819], ["Sn", "4e", 0, 0.6074, 0.25], ["Cl", "8f", 0.0482, 0.3014, 0.4462], ["Cl", "8f", 0.1346, 0.2203, 0.0523], ["Cl", "8f", 0.1248, 0.0576, 0.7756], ["Cl", "8f", 0.1727, 0.4451, 0.3443]], "relaxed_in": "r²SCAN+rVV10", "starting_structure": "a calculated one from the Alexandria database"}, "ground_state": {"method": "r²SCAN+rVV10", "program": "dft", "energy_above_hull_meV_per_atom": 10, "magnetic_order": "none"}, "notes_on_the_results": {"notes": ["Electrons, whose edge lies at the zone-boundary point k = (1, 0, 0): 1.67 mₑ along b, 1.90 along c and 83 normal to the bc plane, with a harmonic mean of 2.64. Within the layers the mass runs from 1.67 mₑ along b to 1.90 along c, with a harmonic mean of 1.78. Their density-of-states mass, with all bands and valleys, is 4.57 mₑ. At the edge's own wavevector, the next band lies 0.04 eV higher. Among the states within 0.1 eV of the edge, that vertical distance falls to zero."]}, "run_times": {"this_property": ["r²SCAN+rVV10 single point with band energies, 6 runs (22 atoms, 24 k-points): from 16 s (bands at 24 k-points) to 48 s (bands at 320 k-points) on 16 vCPUs (Intel Xeon), summing to 3.0 min.", "BoltzTraP2, band interpolation and Boltzmann transport (22 atoms, 9 bands, 492 irreducible k-points): 19 s on 4 vCPUs (AMD EPYC).", "Together these used 50 vCPU-minutes."]}}